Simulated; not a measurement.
{"formula": "Ba2Zn4InGa3", "space_group": "P-4m2", "property": "orbital make-up of the electronic states", "method": {"name": "r²SCAN, with Löwdin's projections of the states", "program": "our DFT code", "known_error": "In our tests on 61 crystals, our DFT code and VASP agreed within 0.05 eV on a centre and 1 point on a share nine times in ten, but another choice of orbitals often changes a share by 10 to 60% of itself, and typically moves a centre by 0.1 eV, or by 0.3 for an early metal's d and 0.7 for a metal's p."}, "notes": ["Our DFT code projects the states on free atoms' orbitals, made orthogonal by Löwdin's method, and our own script averages over energy, so counts and shares are approximate.", "A shell's centre is the mean energy of the middle 80% of its filled states, over all its element's atoms, and its marks are the means around their 10% and 90% points. Its count includes its share of the bonds, so a formally empty shell has one too.", "In our tests against measurement (in arXiv:1505.05245 and arXiv:2007.11150), r²SCAN put the d states of Zn and Cd 1.6 to 3.2 eV too high.", "Energies are from the Fermi level, and states are counted down to −17 eV. A shell may have gaps between its marks, so its centre is a mean and needn't be a level. Weight in a distant band can pull a mark far out, and the centre too.", "Densities of states are of both spins, and are converged to about 5%, except beside narrow peaks and in dips. Those at the Fermi level are averaged over about 0.1 eV, so beside a steep edge they take in its tail.", "The rest of the states lies in shells that aren't named, such as most elements' outer s, or in no orbital, as between the atoms. Most metals' empty p shells aren't projected on, so their neighbours' counts and shares take in part of that weight.", "The empty d shell of Ba is projected on for the shares, and not for the counts.", "The d shell of Ba is wide enough to take in part of the neighbours' states, so its weight at the Fermi level can be too high.", "These states are calculated without spin–orbit coupling, which would split Ba 5p and In 5p."], "values": {"filled_shells": {"Ba 5p": {"electrons_per_atom": 6.0, "centre_eV": -13.35, "lower_mark_eV": -13.5, "upper_mark_eV": -12.5}, "Zn 3d": {"electrons_per_atom": 10.0, "centre_eV": -7.29, "lower_mark_eV": -7.6, "upper_mark_eV": -7.0}, "In 5s": {"electrons_per_atom": 1.4, "centre_eV": -5.32, "lower_mark_eV": -8.4, "upper_mark_eV": -1.9}, "In 5p": {"electrons_per_atom": 2.7, "centre_eV": -2.58, "lower_mark_eV": -7.6, "upper_mark_eV": -0.4}, "Ga 4s": {"electrons_per_atom": 1.6, "centre_eV": -5.93, "lower_mark_eV": -8.2, "upper_mark_eV": -2.2}, "Ga 4p": {"electrons_per_atom": 3.1, "centre_eV": -2.07, "lower_mark_eV": -6.5, "upper_mark_eV": -0.3}}, "states_at_the_fermi_level_per_eV_per_atom": 0.44, "mean_states_per_eV_per_atom_in_ranges_from_the_fermi_level": {"−1.5 to 0 eV": 0.52, "−0.3 to 0 eV": 0.47, "0 to 0.3 eV": 0.39, "0 to 1.5 eV": 0.28}, "shares_at_the_fermi_level_percent": {"Ga 4p": 43, "Ba 5d": 29, "In 5p": 11, "Ga 4s": 3, "In 5s": 1, "Zn 3d": 1, "the rest": 12}, "states_at_the_fermi_level_per_eV_per_atom_of_its_element": {"Ba 5d": 0.63, "Zn 3d": 0.014, "In 5s": 0.061, "In 5p": 0.46, "Ga 4s": 0.042, "Ga 4p": 0.62}}, "structure": {"cell": {"a": 4.525, "c": 11.118}, "sites": [["Ba", "2g", 0, 0.5, 0.2413], ["Zn", "1a", 0, 0, 0], ["Zn", "1b", 0.5, 0.5, 0], ["Zn", "2g", 0, 0.5, 0.6402], ["In", "1c", 0.5, 0.5, 0.5], ["Ga", "1d", 0, 0, 0.5], ["Ga", "2g", 0, 0.5, 0.8782]], "relaxed_in": "r²SCAN", "starting_structure": "a calculated one from the Alexandria database"}, "ground_state": {"method": "r²SCAN", "program": "our DFT code", "energy_above_hull_meV_per_atom": 43, "magnetic_order": "none"}, "notes_on_the_results": {"notes": ["Within 1.5 eV of the Fermi level the density of states, per eV and atom and averaged over about 0.1 eV, is highest (0.69) at −0.65 eV. It stays above half of that from −1.38 to +0.53 eV. Within 1.5 eV of the Fermi level it is lowest (0.14) at +1.30 eV."]}, "run_times": {"this_property": ["Our DFT code, r²SCAN single point with density of states, 2 runs (10 atoms, 256 k-points, 1,350-point k-mesh for the density of states): 30 to 36 s each on 16 vCPUs (AMD EPYC).", "Of these, the runs added for the analysis of the shells (methods run: r²SCAN) used 9.6 vCPU-minutes.", "Of these, the runs added for the analysis of the Fermi level (methods run: r²SCAN) used 8.0 vCPU-minutes.", "A calculation may also rest on runs that weren't added for it."]}}